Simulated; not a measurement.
{"step": "Hacac* → acac* + H*", "abbreviations": {"Hacac": "acetylacetone (enol), C5H8O2", "acac": "acetylacetonate, C5H7O2"}, "face": "IrAl(110)", "about": "Part of a network of reactions for the thermal atomic layer deposition of IrAl on itself. The slab was cut from the crystal at rev-vdW-DF2's lattice (a = 3.006 Å), and is 6.5 Å thick, with its lowest 50% of atoms held and Al and Ir outermost. In rev-vdW-DF2 it had the lowest surface energy, by only 1 to 3%, of 8 endings of 5 low-index faces that aren't polar, each in its smallest cell, at chemical potentials midway between those of the film's equilibria with its two neighbouring solids. In rev-vdW-DF2's tests of this slab with Cl, CO and an adatom, a finer k-mesh than the energies' moved an energy of adsorption by up to 0.04 eV (2.2%), a wider cell (where the site was the same) by 0.02 eV (1.0%), and more held layers by 0.08 eV (4.1%), where the percentages are of those energies' mean size.", "method": "Plane-wave PAW DFT in our DFT code. rev-vdW-DF2 made the structures and vibrations, from starts that learned potentials proposed, and r²SCAN+rVV10, optB88-vdW and RPBE are single points on those structures. optB88-vdW is close kin to rev-vdW-DF2, so their agreement shows little, and RPBE has no dispersion, so it binds large fragments too weakly. A star marks what is adsorbed. Each fragment is alone in its cell on a clean face, where a film that grows is crowded and rough. Energies are electronic, with no zero-point energy unless they say so. The slab is Al32Ir32, with its lowest 32 atoms held, in a cell of 1.02 nm² by 25 Å, with a dipole correction. Its k-mesh is 2×2 shifted for structures and 3×3 for energies, which are extrapolated from a Gaussian smearing of 0.2 eV. Each energy had a search for lower electronic states. rev-vdW-DF2's also tested for a magnet, and the other methods have spin only where it found one. Wavenumbers are with the slab held still, so by the reduced mass the stretch of a bond to one of its atoms is too low, by up to about half where that atom is much the lighter. Reactants and products are each at their lowest found, and apart, from runs that aren't among those timed here. Free molecules and solids were relaxed in rev-vdW-DF2 too, in cells and meshes of their own, and each method has one cutoff for them and the slab. Atoms count as bonded within 1.22 times the sum of their covalent radii plus 0.1 Å, and hollows of different stacking aren't told apart.", "search": "The learned potential PET-MAD began 18 scans and 40 guesses with the bonds half made, and refined the lowest, which it also tried at 24 other places. Another learned potential climbed from 32 copies of the lowest tops. DFT tried 3 of the lowest paths, and a lower one may exist. Moves between sites and conformers are taken to be faster than the step. One calculator jumped between all these structures, which is the likely cause of any warning on its trajectory's energy.", "known_errors": ["Against 15 barriers of small molecules on Ru, Rh, Ir and NiAl, derived from measurements (three are those of functionals that match molecular beams, one of them RPBE), the mean absolute error was 0.41 eV (46% of the mean size) in rev-vdW-DF2, 0.50 (55%) in r²SCAN+rVV10, 0.35 (39%) in optB88-vdW and 0.16 (18%) in RPBE. On average rev-vdW-DF2 put the 7 from the gas 0.56 eV (77%) too low, the 5 splittings on the surface 0.29 eV (31%) too low and the 3 recombinations 0.28 eV (22%) too high. In rev-vdW-DF2, 29 differences between them of over 0.2 eV (0.87 on average) were 58% off, and 86% had the right sign. So rev-vdW-DF2 missed our pass mark (0.2 eV and 25%, with differences under 50% off and 85% right in sign). RPBE met it. Trends between faces are barely tested. No measured case had a halogen, a precursor or a large ligand, or was on Mo or a silicide.", "A random 162 steps were searched again on PET-MAD alone, about three times as hard and from another seed. In rev-vdW-DF2 its top was over 0.1 eV lower (about 14% of a typical barrier) in 24, and that much higher in 11. Only 10 of the lower ones were converged saddles that lead to the products, and those were at most 0.5 eV lower.", "As a test of the program alone, VASP made r²SCAN+rVV10 single points on the same structures for 1099 steps of smaller fragments without spin. Its barriers differed from our DFT code's by a mean 0.004 eV (0.6% of their mean size), and by at most 0.03."], "outcome": "The top is a saddle that was converged on DFT's forces, with a negative curvature along its mode. DFT relaxations from its two sides gave the structures before and after it. Those could stop at 0.05 eV/Å, so either may be a shelf and no true minimum.", "top_above_the_reactants_eV": {"rev-vdW-DF2": 0.27, "r²SCAN+rVV10": 0.2, "optB88-vdW": 0.39, "RPBE": 0.46, "range": "0.26 eV, 79% of their mean size (0.19 eV without RPBE)"}, "top_above_the_free_molecule_eV": {"rev-vdW-DF2": -1.25, "r²SCAN+rVV10": -1.56, "optB88-vdW": -1.14, "RPBE": 0.57, "range": "2.13 eV, 188% of their mean size (0.42 eV without RPBE)", "signs": "differ, but only by RPBE's"}, "reaction_energy_eV": {"rev-vdW-DF2": -0.53, "r²SCAN+rVV10": -0.62, "optB88-vdW": -0.51, "RPBE": -0.43, "range": "0.19 eV, 36% of their mean size (0.11 eV without RPBE)", "signs": "agree"}, "rates": {"about": "By transition-state theory, at kT/h over the highest in free energy of the top and the two sides, with no tunnelling, diffusion or count of equivalent paths. Where two fragments meet, a constant is per site, and is to be multiplied by both coverages. The adsorbate's atoms vibrate harmonically on a rigid slab, with imaginary modes and those under 50 cm⁻¹ raised to that, which understates the entropy of what is loosely bound.", "°C": [200, 300, 400], "forward": {"rev-vdW-DF2_zero_point_change_to_the_top_eV": -0.16, "rev-vdW-DF2_prefactor_over_the_top_at_300_°C_per_s": "3.4e+12", "log10_rate_constant_per_s": {"rev-vdW-DF2": [11.4, 11.7, 11.8], "r²SCAN+rVV10": [12.1, 12.2, 12.3], "optB88-vdW": [10.1, 10.5, 10.9], "RPBE": [9.3, 9.9, 10.3], "range": [2.8, 2.3, 2.0], "range_without_RPBE": [2.0, 1.7, 1.4]}}, "backward": {"rev-vdW-DF2_zero_point_change_to_the_top_eV": -0.02, "rev-vdW-DF2_prefactor_over_the_top_at_300_°C_per_s": "9.3e+11", "log10_rate_constant_per_s": {"rev-vdW-DF2": [3.7, 5.2, 6.2], "r²SCAN+rVV10": [3.4, 4.9, 6.0], "optB88-vdW": [2.6, 4.2, 5.4], "RPBE": [2.7, 4.3, 5.4], "range": [1.1, 1.0, 0.8], "range_without_RPBE": [1.1, 1.0, 0.8]}}, "from_the_gas": {"about": "Of an ideal gas that is trapped at every collision, and then either leaves or takes this step, on 15 sites a nm².", "collisions_per_site_and_s_at_10_Pa": [8100.0, 7300.0, 6800.0], "log10_chance_per_collision": {"rev-vdW-DF2": [0.0, 0.0, 0.0], "r²SCAN+rVV10": [0.0, 0.0, 0.0], "optB88-vdW": [0.0, 0.0, 0.0], "RPBE": [-12.3, -11.3, -10.6], "range": [12.3, 11.3, 10.6], "range_without_RPBE": [0.0, 0.0, 0.0]}}}, "in_rev-vdW-DF2": {"apart": {"Hacac*": "O to 1 Al (×2); C to 1 Ir (×2)", "acac*": "C to 1 Ir (×2); O to 1 Al and 1 Ir; O to 1 Al", "H*": "H to 1 Ir"}, "along_the_path": {"before": {"eV_against_the_top_on_the_structures_mesh": -0.13, "parting_O14–H15_Å": 1.0, "bonded": "C to 1 Ir (×3); O to 2 Al and 1 Ir; O to 1 Al"}, "top": {"eV_against_the_top_on_the_structures_mesh": 0.0, "parting_O14–H15_Å": 1.21, "bonded": "C to 1 Ir (×3); O to 2 Al and 1 Ir; O to 1 Al"}, "after": {"eV_against_the_top_on_the_structures_mesh": -0.83, "parting_O14–H15_Å": 2.47, "bonded": "C to 1 Ir (×2); O to 2 Al and 1 Ir; O to 1 Al; H to 1 Ir"}}, "at_the_top": {"bonds_to_the_slab_Å": {"C5–Ir(s)": [2.15], "O6–Al(s)": [1.96, 2.4], "O6–Ir(s)": [2.23], "C7–Ir(s)": [2.18], "C9–Ir(s)": [2.31], "O14–Al(s)": [1.97]}, "own_bonds_Å": {"C1–C5": 1.5, "C5–O6": 1.4, "C5–C7": 1.5, "C7–C9": 1.43, "C9–C10": 1.51, "C9–O14": 1.41, "O14–H15": 1.21}, "bader_charge_e": -1.17, "bader_charges_e": {"C1": 0.03, "C5": 0.4, "O6": -1.22, "C7": -0.09, "C9": 0.36, "C10": 0.03, "O14": -1.17}, "work_function_eV": {"clean": 5.22, "with_it": 4.3}, "d_band_centre_of_the_bonded_atoms_when_clean_eV": -1.69, "largest_move_of_a_slab_atom_Å": 0.19, "wavenumbers_cm-1": "1110i 123 140 148 190 217 240 256 258 299 315 330 393 474 488 529 575 592 780 817 884 928 992 1011 1024 1048 1113 1135 1187 1229 1252 1350 1356 1400 1413 1423 1431 1446 2913 2918 2977 2990 2998 3033 3037", "structure_Å": "C1 0.00 0.00 2.98; H2 0.76 -0.77 3.17; H3 -0.62 0.11 3.89; H4 0.50 0.96 2.77; C5 -0.88 -0.40 1.83; O6 -1.69 0.62 1.33; C7 -1.68 -1.66 1.93; H8 -2.59 -1.55 2.53; C9 -1.07 -2.95 1.96; C10 -1.63 -4.03 2.86; H11 -2.73 -4.02 2.84; H12 -1.28 -3.84 3.89; H13 -1.29 -5.03 2.58; O14 0.34 -2.99 1.90; H15 0.69 -4.03 1.40; Ir(s) -0.24 -0.11 -0.20; Al(s) -3.02 0.06 0.00; Al(s) -1.14 2.53 -0.03; Ir(s) -2.00 -2.44 -0.08; Al(s) 0.75 -2.43 0.06"}}, "notes": ["In RPBE the reactant lies above the free molecule at this structure, so that method's rates here mean little.", "No barrier was sought between the gas and its adsorbed state."], "run_times": ["a search for a fragment's poses with the learned potential PET-MAD (79 atoms): 548 s on 16 vCPUs (Intel Xeon).", "a search for a step's saddles with the learned potential PET-MAD (79 atoms): 675 s on 16 vCPUs (AMD EPYC).", "rev-vdW-DF2 search for a saddle and its ends in our DFT code, with the learned potential PET-MAD choosing the steps (79 atoms): 1,613 s on 16 vCPUs (Intel Xeon).", "rev-vdW-DF2 relaxation of a slab in our DFT code (64 atoms): 18 s on 16 vCPUs (AMD EPYC).", "rev-vdW-DF2 single point on a slab in our DFT code, with a search for lower electronic states, 3 runs (64 to 79 atoms): 13 to 193 s each on 16 vCPUs (AMD EPYC).", "r²SCAN+rVV10 single point on a slab in our DFT code, with a search for lower electronic states, 2 runs (64 to 79 atoms): 79 to 99 s each on 16 vCPUs (AMD EPYC).", "optB88-vdW single point on a slab in our DFT code, with a search for lower electronic states, 2 runs (64 to 79 atoms): 30 to 59 s each on 16 vCPUs (AMD EPYC, Intel Xeon).", "RPBE single point on a slab in our DFT code, with a search for lower electronic states, 2 runs (64 to 79 atoms): 19 to 32 s each on 16 vCPUs (AMD EPYC).", "searches for saddles and their ends with a learned potential, and not DFT (79 atoms): 15 s on one shared H100.", "rev-vdW-DF2 force constants of an adsorbate by finite differences in our DFT code, 3 runs (79 atoms): 337 to 691 s each on 16 vCPUs (AMD EPYC, Intel Xeon)."]}